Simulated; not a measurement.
{"formula": "GaTi2V2S8", "space_group": "Imm2", "property": "magnetic moments under pressure", "method": {"name": "r²SCAN, from cells of slightly less and more volume with the shape and atoms relaxed, at 0 K", "program": "dft", "known_error": "In our tests of r²SCAN on three strongly magnetic metals, the net moment's fall with pressure was within 12% of the measured one in two of them, but three times too small in YFe₂, and in 29 crystals whose d ln m/d ln V was 1 or more, another meta-GGA found no magnetic order in half, and typically differed by a factor of two in the rest."}, "notes": ["The remaining notes are on the crystal's structure and ground state.", "r²SCAN can give a metal moments that are too large, or that the real one lacks, and can choose the wrong order."], "caution": "The crystal's structure or ground state is in some doubt; see the notes after the results.", "structure": {"cell": {"a": 6.979, "b": 7.026, "c": 9.966}, "sites": [["Ga", "2a", 0, 0, 0], ["Ti", "4d", 0, 0.2281, 0.3858], ["V", "4c", 0.2188, 0, 0.6064], ["S", "4c", 0.244, 0, 0.3669], ["S", "4c", 0.2599, 0, 0.858], ["S", "4d", 0, 0.2558, 0.6171], ["S", "4d", 0, 0.2737, 0.1262]], "relaxed_in": "r²SCAN", "starting_structure": "a calculated one from the Materials Project"}, "values": {"log_moment_slope_with_log_volume": 0.24, "hydrostatic_bulk_modulus_GPa": 70.2}, "ground_state": {"method": "r²SCAN", "program": "dft", "energy_above_hull_meV_per_atom": 0, "magnetic_order": "antiferromagnetic"}, "notes_on_the_results": {"notes": ["With 2% less and more volume (steps of 0.02 in ln V), and the shape and atoms relaxed, in the same magnetic order, the pressure changes by +1.47 and −1.34 GPa, which is a bulk modulus of 70.2 GPa. Each 1% of volume changes a by 0.34%, b by 0.31% and c by 0.35%.", "The integral of the spin density's size, which is 0.44 μB per atom, changes by −0.53% when squeezed and by +0.44% when stretched, so d ln m/d ln V is 0.24.", "The remaining notes are on the crystal's structure and ground state.", "The ground state's bands, in r²SCAN, touch or overlap only slightly, and that functional can close a real gap."]}, "run_times": {"this_property": ["r²SCAN relaxation in a fixed cell, 6 runs (26 atoms, 200 k-points, spin-polarised): from 74 s (3 steps) to 2.1 min (5 steps) on 16 vCPUs (AMD EPYC), summing to 9.8 min."]}}